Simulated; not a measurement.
{"formula": "MnPt2Zn", "space_group": "Pmmm", "property": "altermagnetism and spin splitting", "method": {"name": "r²SCAN", "program": "dft", "known_error": "Its classing of a given order agreed with a second analysis for all 137 antiferromagnets in our tests, so it is as sure as the calculated order and structure."}, "notes": ["In the calculated order, spins are opposed in all of the Mn–Mn pairs at 2.85 Å and in none at 3.56 Å. The real crystal's pattern can be another.", "The values leave out spin–orbit coupling.", "The remaining notes are on the crystal's structure and ground state.", "r²SCAN can give a metal moments that are too large, or that the real one lacks, and can choose the wrong order."], "values": {"is_altermagnet": false, "largest_spin_moment_within_a_sphere_μB": 4.01}, "structure": {"cell": {"a": 2.848, "b": 3.56, "c": 5.697}, "sites": [["Mn", "1a", 0, 0, 0], ["Pt", "2t", 0.5, 0.5, 0.2512], ["Zn", "1c", 0, 0, 0.5]], "relaxed_in": "r²SCAN", "starting_structure": "a calculated one from the Alexandria database"}, "ground_state": {"method": "r²SCAN", "program": "dft", "energy_above_hull_meV_per_atom": 0, "magnetic_order": "antiferromagnetic"}, "notes_on_the_results": {"notes": ["It isn't an altermagnet, since a translation takes one spin's atoms to the other's, which makes the two spins' bands the same at every k-point. None of the orders that were searched is one."]}}